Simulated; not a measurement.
{"formula": "RbMnF4·H2O", "space_group": "C2/c", "property": "refractive index and optical absorption", "method": {"name": "r²SCAN+U by independent particles, moved to HSE06's gap, without excitons, local fields, phonons or spin–orbit coupling", "program": "dft", "known_error": "We have no test on magnets, and in our tests on 54 other crystals with direct gaps over 1.2 eV, it missed the refractive index measured below the gap by 3% on average."}, "notes": ["In a magnet one shift for all transitions is crude, and those within an ion's own shell, which colour many such crystals, are missing.", "The onsets share the error of HSE06's gap. In our tests on 44 magnetic insulators of 3d metals, HSE06 missed the measured gap, mostly an edge of absorption, by 0.7 eV on average, and was usually too wide.", "Coordinates of k are in the reciprocal axes of the conventional cell.", "The remaining notes are on the crystal's structure and ground state.", "In our tests on five chlorides and bromides, the gap in r²SCAN with a U was up to 1.5 eV too narrow. We have tested no fluoride, whose gap may be several eV too narrow.", "r²SCAN+U can choose the wrong magnetic order, or give one to a crystal that really has none."], "structure": {"cell": {"a": 13.771, "b": 6.502, "c": 10.484, "beta": 103.27}, "sites": [["Rb", "8f", 0.0787, 0.2409, 0.4355], ["Mn", "4c", 0.25, 0.25, 0], ["Mn", "4e", 0, 0.7459, 0.25], ["O", "8f", 0.2365, 0.3232, 0.198], ["H", "8f", 0.1819, 0.4174, 0.2008], ["H", "8f", 0.2039, 0.1127, 0.7486], ["F", "8f", 0.0701, 0.4578, 0.6853], ["F", "8f", 0.073, 0.0518, 0.6899], ["F", "8f", 0.1046, 0.2457, 0.9383], ["F", "8f", 0.2503, 0.0216, 0.5381]], "relaxed_in": "r²SCAN+U (U = 1.7 eV on Mn)", "starting_structure": "a calculated one from the Materials Project"}, "values": {"refractive_index_at_long_wavelengths": 1.5, "electronic_permittivity": 2.24, "refractive_index_at_589_nm": 1.51, "refractive_index_at_589_nm_by_polarisation": {"perpendicular to the ab plane": 1.47, "along a": 1.52, "along b": 1.54}, "birefringence_at_long_wavelengths": 0.07, "birefringence_at_589_nm": 0.075, "abbe_number": 55, "onset_of_direct_absorption_at_1_per_μm_eV": 3.92, "onset_above_band_gap_eV": 0.13, "onset_of_direct_absorption_at_10_per_μm_eV": 6.57, "direct_absorption_at_589_nm_per_μm": 0, "efficiency_of_an_ideal_solar_cell_0.5_μm_thick_by_direct_absorption_percent": 0.1}, "ground_state": {"method": "r²SCAN+U", "program": "dft", "energy_above_hull_meV_per_atom": 0, "magnetic_order": "ferrimagnetic"}, "notes_on_the_results": {"notes": ["Every transition is moved up by 1.68 eV, which makes the least direct gap 3.81 eV, as in HSE06. That is also its band gap, to within 0.02 eV.", "The transition across r²SCAN+U's least direct gap, at the zone-boundary point k = (1, 0, 0), is forbidden or nearly so: its Kane energy 2|p|²/m is under 0.01 eV. No transition at that point up to 3.0 eV higher has a mean Kane energy of 1 eV.", "The polarisations' onsets lie close together: their spread, from where one reaches 1 per μm to where all do, is 0.06 eV.", "Up to 11 eV, the mean ε₂, smoothed, has 6 peaks, of which the lowest in energy and the most prominent are 0.30 at 5.9 eV, 1.1 at 6.9 eV, 1.7 at 8.0 eV and 2.0 at 8.8 eV.", "The remaining notes are on the crystal's structure and ground state.", "Its opposed Mn moments are equal, as in an antiferromagnet, and it counts as ferrimagnetic only because no symmetry relates their sites."]}, "run_times": {"this_property": ["HSE06 single point with band energies (36 atoms, 24 k-points, bands at 5 k-points, spin-polarised): 2.7 min on 16 vCPUs (AMD EPYC).", "r²SCAN+U single point with independent-particle optics, 2 runs (36 atoms, 108 k-points, spin-polarised): 1.9 min (1 k-point for the optics, 70 empty bands) and 73 min (121 empty bands) on 16 vCPUs (AMD EPYC).", "Together these used 21 vCPU-hours."]}}